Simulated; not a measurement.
{"formula": "Rb4SnO4", "space_group": "P-1", "property": "lattice thermal conductivity", "of": {"temperature_K": 300}, "method": {"name": "the phonons' Boltzmann equation with three-phonon, four-phonon and isotope scattering, and wave-like tunnelling between branches, on forces from r²SCAN", "program": "The DFT code, phono3py 4.13 and FourPhonon 1.3, with our own scripts for the force constants", "known_error": "In our test of r²SCAN near 300 K on 7 crystals with such strongly damped phonons, it was typically a factor of 1.4 from the measured value, and mostly too low."}, "notes": ["The conductivity is a mean over directions, for the perfect lattice as it is at 0 K, whether or not that survives to this temperature.", "The force constants were fitted to the forces in 142 randomly displaced supercells, with Born charges found by perturbation theory with r²SCAN.", "The strongest bonds set the cubic forces' share, which says little of a loosely held atom.", "The carriers' medians are weighted by the heat that each mode carries, and that of the free path needn't be the product of the other two. These medians follow whichever modes still carry the heat, so more scattering can raise them.", "Branches are counted from the lowest at each wavevector.", "The phonons' mesh has 405 wavevectors, and a listed mode's share of the heat is that of all its equivalent wavevectors together. The modes nearest Γ also stand for the longer waves that the mesh misses, so their shares, and those of the lowest frequencies, depend on the mesh. The four-phonon rates are sampled at random, so the lifetime and share of a mode that is scattered mostly that way can be far off.", "Tunnelling between branches is in the conductivity, and is left out of the shares of the heat and of the medians.", "An element's sites are numbered in the order in which the structure lists them.", "Wavevectors q are in the reciprocal axes of the conventional cell.", "The values leave out spin–orbit coupling.", "The remaining notes are on the crystal's structure and ground state.", "The gap in r²SCAN is typically 20 to 30% too narrow, by our tests."], "caution": "Some of these results are doubtful; see the notes after them.", "values": {"conductivity_W_per_m_K": 0.81, "conductivity_by_axis_W_per_m_K": {"a": 0.9, "b": 0.73, "c": 0.81}, "principal_conductivities_W_per_m_K": [0.73, 0.73, 0.98], "isotopically_pure_conductivity_W_per_m_K": 0.81, "conductivity_in_100_nm_grains_W_per_m_K": 0.73, "conductivity_by_axis_within_one_100_nm_grain_W_per_m_K": {"a": 0.8, "b": 0.66, "c": 0.74}, "frequency_below_which_heat_is_carried_in_100_nm_grains_cm-1": {"50%": 33, "90%": 129}, "percent_of_heat_by_the_lowest_three_branches_in_100_nm_grains": 64, "lattice_thermal_diffusivity_mm2_per_s": 0.5, "isochoric_heat_capacity_MJ_per_m3_K": 1.63, "heat_carriers": {"median_free_path_nm": 9.2, "median_speed_km_per_s": 1.6, "median_lifetime_ps": 5.4, "percent_of_heat_capacity_that_carries_half_the_heat": 0.79}, "frequency_below_which_heat_is_carried_cm-1": {"50%": 29, "90%": 113}, "percent_of_heat_by_frequency_cm-1": {"0 to 50": 72, "50 to 100": 16, "100 to 150": 4, "150 to 200": 0, "200 to 250": 1, "250 to 300": 4, "over 300": 3}, "percent_of_heat_by_branch": {"1": 23, "2": 28, "3": 18, "4": 2, "5": 1, "6": 1, "7 to 54": 27}, "modes_that_carry_the_most_heat": [{"branch": 3, "at": "q = (1/9, 0, 0)", "equivalent_wavevectors": 2, "frequency_cm-1": 21, "speed_km_per_s": 3.6, "lifetime_ps": 17, "percent_of_heat": 3.6}, {"branch": 2, "at": "q = (1/9, 1/9, 0)", "equivalent_wavevectors": 2, "frequency_cm-1": 13, "speed_km_per_s": 1.9, "lifetime_ps": 48, "percent_of_heat": 2.9}, {"branch": 3, "at": "q = (0, 0, 1/5)", "equivalent_wavevectors": 2, "frequency_cm-1": 23, "speed_km_per_s": 3.2, "lifetime_ps": 14, "percent_of_heat": 2.7}, {"branch": 2, "at": "q = (0, 1/9, 0)", "equivalent_wavevectors": 2, "frequency_cm-1": 12, "speed_km_per_s": 2.0, "lifetime_ps": 28, "percent_of_heat": 1.7}, {"branch": 1, "at": "q = (0, 0, 1/5)", "equivalent_wavevectors": 2, "frequency_cm-1": 11, "speed_km_per_s": 2.0, "lifetime_ps": 22, "percent_of_heat": 1.7}, {"branch": 2, "at": "q = (1/9, 0, 0)", "equivalent_wavevectors": 2, "frequency_cm-1": 12, "speed_km_per_s": 2.0, "lifetime_ps": 23, "percent_of_heat": 1.6}, {"branch": 3, "at": "q = (1/9, 1/9, 1/5)", "equivalent_wavevectors": 2, "frequency_cm-1": 29, "speed_km_per_s": 3.3, "lifetime_ps": 7.3, "percent_of_heat": 1.4}, {"branch": 1, "at": "q = (1/9, 1/9, 0)", "equivalent_wavevectors": 2, "frequency_cm-1": 12, "speed_km_per_s": 1.8, "lifetime_ps": 26, "percent_of_heat": 1.4}], "heat_capacity_weighted_anharmonic_linewidth_percent_of_frequency": 6.8, "cubic_forces_at_classical_thermal_displacements_percent_of_harmonic": 23, "four_phonon_percent_of_heat_carrying_phonons_scattering": 15, "tunnelling_percent_of_conductivity": 36}, "structure": {"cell": {"a": 6.787, "b": 6.816, "c": 10.127, "alpha": 71.57, "beta": 79.09, "gamma": 66.5}, "sites": [["Rb", "2i", 0.2139, 0.4658, 0.1217], ["Rb", "2i", 0.2371, 0.2633, 0.5318], ["Rb", "2i", 0.2572, 0.9114, 0.3374], ["Rb", "2i", 0.278, 0.0065, 0.9426], ["Sn", "2i", 0.2747, 0.6564, 0.7475], ["O", "2i", 0.039, 0.7999, 0.8745], ["O", "2i", 0.1266, 0.6632, 0.5957], ["O", "2i", 0.4497, 0.3529, 0.8505], ["O", "2i", 0.4613, 0.8348, 0.6881]], "relaxed_in": "r²SCAN", "starting_structure": "a measured one from the Crystallography Open Database"}, "ground_state": {"method": "r²SCAN", "program": "dft", "energy_above_hull_meV_per_atom": 0, "magnetic_order": "none"}, "notes_on_the_results": {"notes": ["The direction of the lowest principal value lies 42° from c.", "The conductivity would be 13% higher without four-phonon scattering, and unchanged in the relaxation-time approximation.", "Our own correction for the longest sound waves, which phono3py's mesh samples poorly, gives 9% of the conductivity.", "The grains' walls are taken to scatter every phonon. The conductivity in grains includes 0.29 W/(m K) of tunnelling, which was calculated again with the walls' scattering added to the modes' widths. The values by axis within one grain include tunnelling.", "Tunnelling isn't calculated again for the mean values without four-phonon scattering and with one isotope of each element, but is held at 0.29 W/(m K).", "By the fitted force constants, the lowest optical mode at Γ is 42 cm⁻¹, with 87% of its kinetic energy on Rb (49% on Rb3 and 34% on Rb2) and 11% on O; and the lowest mode of the waves that double the cell, at q = (0, 0, 1/2), is 24 cm⁻¹, moving the atoms mostly along b, with 74% of its kinetic energy on Rb (31% on Rb1 and 23% on Rb4), 16% on Sn and 11% on O. Under 40 cm⁻¹ the fit can be off by tens of cm⁻¹, and can hide a weak instability. A mode can be low because its atoms are heavy, so these shares needn't show which atom is held most loosely.", "At 300 K its phonons are strongly damped. Heat then also shifts their frequencies, which is left out, and can change the value by a third or more.", "A separate calculation of its harmonic spectrum, by frozen waves, found no imaginary mode at its own wavevectors."]}, "run_times": {"this_property": ["Drawing of randomly displaced supercells: 3 s on 4 vCPUs (AMD EPYC).", "r²SCAN single point, 114 runs: from 7 s (54 atoms, 4 k-points) to 25 s (90 atoms, 6 k-points) on 16 vCPUs (AMD EPYC), summing to 23 min.", "r²SCAN single point, 32 runs: from 14 s (54 atoms, 2 k-points) to 28 s (72 atoms, 2 k-points) on 4 vCPUs (AMD EPYC), summing to 12 min.", "r²SCAN DFPT permittivity and Born charges with their ground state (18 atoms, 48 k-points, further k-points of its own for the field's response): 45 s on 16 vCPUs (AMD EPYC).", "phono3py and FourPhonon, phonon Boltzmann transport with three-phonon scattering and randomly sampled four-phonon processes, after a fit of force constants to given forces (18 atoms, 405 three-phonon q-points): 11 min on 16 vCPUs (Intel Xeon).", "Together these used 10 vCPU-hours."]}}